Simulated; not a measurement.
{"formula": "MgTiO3", "space_group": "R3c", "property": "point defect", "of": {"defect": "Gd on Mg's site"}, "method": {"name": "HSE06 supercell at one k-point, with the atoms held where r²SCAN left them after a search in PBEsol, and corrected for its size, with the 4f electrons of Gd held in the core, as many as Gd³⁺ has", "program": "VASP 6.6.1, with our DFT code for the band gap and the permittivities, and pydefect 0.10.1 for the correction", "known_error": "This sort of defect wasn't checked systematically, but donors' levels deeper than 0.1 eV were 0.3 eV from measured ones on average, and anion vacancies' 0.5 eV; any level at which the 4f shell of Gd gains or loses an electron is missing, and so is any charge that needs one."}, "notes": ["Charges from +1 to −1 were calculated, in a supercell of 80 atoms whose images lie 10.1 Å apart. There, at one mean-value k-point, away from Γ, VASP relaxed eight defect structures with PBEsol, and then, with r²SCAN, the best at each charge that the defect held. A relaxation stops, often at its first step in the second functional, once it is predicted to gain under 4 meV more in the first or 8 meV in the second, and that gain is counted. One that runs out of steps may have up to 50 meV left. The size correction (after Kumagai and Oba) uses a static permittivity of 17 to 24 by axis.", "Only the nearest neighbours are listed, so longer bonds may be left out.", "In such a compound of Ti, HSE06's gap may be too wide as well as too narrow, and the levels' depths err with it.", "The remaining notes are on the crystal's structure and ground state.", "In a wide-gap oxide of Ti, V, Nb, Ta, Mo or W, the gap in r²SCAN is typically 0 to 15% below the measured edge of absorption, by our tests."], "caution": "Some of these results are doubtful; see the notes after them.", "values": {"host_band_gap_eV": 5.11, "stable_charges": [1, 0], "further_charges_may_be_stable": true, "transition_levels": [{"charges": "+1/0", "above_valence_band_eV": 4.44, "below_conduction_band_eV": 0.68}]}, "structure": {"cell": {"a": 5.069, "c": 13.74}, "sites": [["Mg", "6a", 0, 0, 0], ["Ti", "6a", 0, 0, 0.2141], ["O", "18b", 0.0426, 0.3465, 0.2735]], "relaxed_in": "r²SCAN", "starting_structure": "a calculated one from the Materials Cloud three-dimensional crystals database, as copied in the data set Massive Atomic Diversity"}, "ground_state": {"method": "r²SCAN", "program": "our DFT code", "energy_above_hull_meV_per_atom": 21, "magnetic_order": "none"}, "notes_on_the_results": {"notes": ["VASP then ran HSE06 on two of the defect's structures and on the perfect cell, with the atoms held. Those are the states that were stable in r²SCAN or might become so, and the hybrid hasn't tested any other charge. The valence-band top is the perfect cell's highest level, moved by r²SCAN's step from its k-point to the true top, and the gap of 5.1 eV is HSE06's by our DFT code.", "As the Fermi level rises through the gap, the defect's charge goes from +1 to 0. (+1/0) lies 4.44 eV above the valence-band top and 0.68 eV below the conduction-band bottom. No negative state was found to be stable in the gap (but no starting structure put a second electron into the first one's distortion).", "Counting from the valence-band top, the study from r²SCAN's energies, in the same gap, has (+1/0) at 4.44 eV. That study's energy at a charge of 0 isn't plain r²SCAN's, whose self-interaction tends to spread a carrier. The trapped electron's energy is taken from its orbital, as calculated in the same structure without that carrier.", "At a charge of +1, it has 6 O at 2.17 to 2.38 Å, where Mg had 6 O at 2.05 to 2.14 Å, and lies 0.3 Å off the site. At a charge of 0, with one unpaired electron and 83% of the atoms' spin on one Ti, it has 6 O at 2.14 to 2.40 Å, where Mg had 6 O at 2.05 to 2.14 Å, and lies 0.3 Å off the site.", "With self-interaction taken out, the study in r²SCAN traps an electron 0.67 eV from the conduction-band bottom, at a charge of 0. Methods can differ by half an eV or more on such a carrier, even on one structure.", "The 4f electrons of Gd are held in the core, so any band edge, level or trapping that they would bring is left out. At a charge of −1 the extra electrons spread widely from each of the search's usual starting structures that settled in PBEsol, whose conduction band lies too low. So four distorted starting structures were relaxed again at a k-point where that band lies 0.08 eV higher. None gave a settled structure with those electrons localised in the gap. A DX centre isn't ruled out.", "The remaining notes are on the crystal's structure and ground state.", "The crystal lies 21 meV per atom above another structure of this formula, a measured one (COD 9003758) in space group R-3."]}, "run_times": {"this_property": ["Our DFT code, r²SCAN single point (10 atoms, 108 k-points): 6 s on 4 vCPUs (AMD EPYC).", "Our DFT code, HSE06 single point with band energies (10 atoms, 4×4×4 k-mesh, bands at 4 k-points): 18 s on 16 vCPUs (AMD EPYC).", "Our DFT code, r²SCAN single point with band energies (10 atoms, 6×6×6 k-mesh, bands at 4 k-points): 10 s on 4 vCPUs (AMD EPYC).", "Our DFT code, r²SCAN DFPT Γ-point phonons, permittivity and Born charges with their ground state (10 atoms, 108 k-points, further k-points of its own for the field's response): 14 s on 16 vCPUs (AMD EPYC).", "pydefect, finite-size charge corrections, 16 runs: 2 to 3 s each on 4 vCPUs (AMD EPYC), summing to 45 s.", "Its runs, timed or not, include those on the perfect crystal, and the semilocal search for the defect's structures."]}}